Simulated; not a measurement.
{"step": "cyclo[CH(SiCl)CHCHCHCH]* → (Cp)* + SiCl*", "abbreviations": {"Cp": "cyclopentadienyl, C5H5"}, "face": "C49-TiSi₂(021)", "about": "Part of a network of reactions for the thermal atomic layer deposition of TiSi2 on itself. The slab was cut from the crystal at rev-vdW-DF2's lattice (a = 3.537, b = 13.585, c = 3.572 Å), and is 8.6 Å thick, with its lowest 56% of atoms held and Si outermost. In rev-vdW-DF2 it had the lowest surface energy, by only 0.1%, of 34 endings of 9 low-index faces that aren't polar, each in its smallest cell, at chemical potentials midway between those of the film's equilibria with its two neighbouring solids. In rev-vdW-DF2's tests of this slab with Cl, CO and an adatom, a finer k-mesh than the energies' moved an energy of adsorption by up to 0.010 eV (0.7%), a wider cell (where the site was the same) by 0.01 eV (0.8%), and more held layers by 0.04 eV (3.3%), where the percentages are of those energies' mean size. By rev-vdW-DF2's static energies this ending would take up more Si even at the film's Si-poor limit, so a lone fragment here binds to a face that would probably be partly covered. The solid TiSi2 of a cycle's reactions is the usual form, against which this one's static energy is -0.015 eV an atom in rev-vdW-DF2. The film is taken to be this form of the crystal, though it may grow in another, or be amorphous.", "method": "Plane-wave PAW DFT in our DFT code. rev-vdW-DF2 made the structures and vibrations, from starts that learned potentials proposed, and r²SCAN+rVV10, optB88-vdW and RPBE are single points on those structures. optB88-vdW is close kin to rev-vdW-DF2, so their agreement shows little, and RPBE has no dispersion, so it binds large fragments too weakly. A star marks what is adsorbed. Each fragment is alone in its cell on a clean face, where a film that grows is crowded and rough. Energies are electronic, with no zero-point energy unless they say so. The slab is Ti30Si60, with its lowest 50 atoms held, in a cell of 1.36 nm² by 25 Å, with a dipole correction. Its k-mesh is 2×2 shifted for structures and 3×3 for energies, which are extrapolated from a Gaussian smearing of 0.2 eV. Each energy had a search for lower electronic states. rev-vdW-DF2's also tested for a magnet, and the other methods have spin only where it found one. Wavenumbers are with the slab held still, so by the reduced mass the stretch of a bond to one of its atoms is too low, by up to about half where that atom is much the lighter. Reactants and products are each at their lowest found, and apart, from runs that aren't among those timed here. Atoms count as bonded within 1.22 times the sum of their covalent radii plus 0.1 Å, and hollows of different stacking aren't told apart.", "search": "The learned potential PET-MAD began 18 scans and 40 guesses with the bonds half made, and refined the lowest, which it also tried at 24 other places. Another learned potential climbed from 32 copies of the lowest tops. DFT tried 3 of the lowest paths, and a lower one may exist. Moves between sites and conformers are taken to be faster than the step. One calculator jumped between all these structures, which is the likely cause of any warning on its trajectory's energy.", "known_errors": ["Against 15 barriers of small molecules on Ru, Rh, Ir and NiAl, derived from measurements (three are those of functionals that match molecular beams, one of them RPBE), the mean absolute error was 0.41 eV (46% of the mean size) in rev-vdW-DF2, 0.50 (55%) in r²SCAN+rVV10, 0.35 (39%) in optB88-vdW and 0.16 (18%) in RPBE. On average rev-vdW-DF2 put the 7 from the gas 0.56 eV (77%) too low, the 5 splittings on the surface 0.29 eV (31%) too low and the 3 recombinations 0.28 eV (22%) too high. In rev-vdW-DF2, 29 differences between them of over 0.2 eV (0.87 on average) were 58% off, and 86% had the right sign. So rev-vdW-DF2 missed our pass mark (0.2 eV and 25%, with differences under 50% off and 85% right in sign). RPBE met it. Trends between faces are barely tested. No measured case had a halogen, a precursor or a large ligand, or was on Mo or a silicide.", "A random 162 steps were searched again on PET-MAD alone, about three times as hard and from another seed. In rev-vdW-DF2 its top was over 0.1 eV lower (about 14% of a typical barrier) in 24, and that much higher in 11. Only 10 of the lower ones were converged saddles that lead to the products, and those were at most 0.5 eV lower.", "As a test of the program alone, VASP made r²SCAN+rVV10 single points on the same structures for 1099 steps of smaller fragments without spin. Its barriers differed from our DFT code's by a mean 0.004 eV (0.6% of their mean size), and by at most 0.03."], "outcome": "The top is a saddle that was converged on DFT's forces, with a negative curvature along its mode. DFT relaxations from its two sides gave the structures before and after it. Those could stop at 0.05 eV/Å, so either may be a shelf and no true minimum.", "top_above_the_reactants_eV": {"rev-vdW-DF2": 0.65, "r²SCAN+rVV10": 0.77, "optB88-vdW": 0.64, "RPBE": 0.61, "range": "0.16 eV, 24% of their mean size (0.13 eV without RPBE)"}, "reaction_energy_eV": {"rev-vdW-DF2": -0.06, "r²SCAN+rVV10": 0.05, "optB88-vdW": -0.01, "RPBE": -0.1, "range": "0.15 eV, of values near zero (0.11 eV without RPBE)", "signs": "differ"}, "rates": {"about": "By transition-state theory, at kT/h over the highest in free energy of the top and the two sides, with no tunnelling, diffusion or count of equivalent paths. Where two fragments meet, a constant is per site, and is to be multiplied by both coverages. The adsorbate's atoms vibrate harmonically on a rigid slab, with imaginary modes and those under 50 cm⁻¹ raised to that, which understates the entropy of what is loosely bound.", "°C": [200, 300, 400], "forward": {"rev-vdW-DF2_zero_point_change_to_the_top_eV": -0.04, "rev-vdW-DF2_prefactor_over_the_top_at_300_°C_per_s": "7.3e+13", "log10_rate_constant_per_s": {"rev-vdW-DF2": [7.3, 8.5, 9.4], "r²SCAN+rVV10": [6.0, 7.5, 8.5], "optB88-vdW": [7.4, 8.6, 9.4], "RPBE": [7.8, 8.9, 9.7], "range": [1.8, 1.4, 1.2], "range_without_RPBE": [1.4, 1.1, 0.9]}}, "backward": {"rev-vdW-DF2_zero_point_change_to_the_top_eV": -0.03, "rev-vdW-DF2_prefactor_over_the_top_at_300_°C_per_s": "3.6e+12", "log10_rate_constant_per_s": {"rev-vdW-DF2": [5.3, 6.6, 7.5], "r²SCAN+rVV10": [5.2, 6.5, 7.4], "optB88-vdW": [5.9, 7.1, 7.9], "RPBE": [5.3, 6.6, 7.5], "range": [0.7, 0.6, 0.5], "range_without_RPBE": [0.7, 0.6, 0.5]}}}, "in_rev-vdW-DF2": {"apart": {"cyclo[CH(SiCl)CHCHCHCH]*": "Si to 2 Si and 1 Ti; C to 1 Si (×2)", "(Cp)*": "C to 1 Si", "SiCl*": "Si to 4 Si and 2 Ti"}, "along_the_path": {"before": {"eV_against_the_top_on_the_structures_mesh": -0.14, "parting_Si2–C3_Å": 2.0, "bonded": "Si to 2 Si and 1 Ti; C to 1 Si"}, "top": {"eV_against_the_top_on_the_structures_mesh": 0.0, "parting_Si2–C3_Å": 2.43, "bonded": "Si to 2 Si and 1 Ti; C to 1 Si"}, "after": {"eV_against_the_top_on_the_structures_mesh": -0.34, "parting_Si2–C3_Å": 3.76, "bonded": "Si to 2 Si and 1 Ti; C to 1 Si"}}, "at_the_top": {"bonds_to_the_slab_Å": {"Si2–Si(s)": [2.3, 2.56], "Si2–Ti(s)": [2.55], "C5–Si(s)": [2.02]}, "own_bonds_Å": {"Cl1–Si2": 2.11, "Si2–C3": 2.43, "C3–C5": 1.49, "C5–C7": 1.48, "C7–C9": 1.38, "C3–C11": 1.4, "C9–C11": 1.42}, "bader_charge_e": -0.56, "bader_charges_e": {"Cl1": -0.72, "Si2": 0.7, "C3": -0.18, "C5": -0.52, "C7": -0.06, "C9": -0.02, "C11": -0.03}, "work_function_eV": {"clean": 4.95, "with_it": 4.43}, "d_band_centre_of_the_bonded_atoms_when_clean_eV": 1.01, "largest_move_of_a_slab_atom_Å": 0.22, "wavenumbers_cm-1": "132i 33 63 72 97 112 141 187 243 278 283 487 541 615 734 763 791 813 863 901 919 954 998 1051 1057 1092 1178 1257 1371 1379 1483 2814 3084 3090 3127 3140", "structure_Å": "Cl1 0.00 0.00 2.84; Si2 -0.54 1.02 1.06; C3 -0.59 3.15 2.22; H4 0.48 2.95 2.33; C5 -1.10 4.29 1.41; H6 -0.39 5.14 1.32; C7 -2.41 4.61 2.03; H8 -3.04 5.44 1.71; C9 -2.69 3.69 3.01; H10 -3.61 3.64 3.59; C11 -1.56 2.84 3.17; H12 -1.47 2.05 3.92; Ti(s) -1.59 1.18 -1.25; Si(s) 1.24 1.46 -0.33; Si(s) -1.32 -1.19 0.03; Si(s) -1.71 3.68 -0.41"}}, "run_times": ["a search for a fragment's poses with the learned potential PET-MAD (102 atoms): 1,318 s on 16 vCPUs (Intel Xeon).", "a search for a step's saddles with the learned potential PET-MAD (102 atoms): 1,288 s on 16 vCPUs (Intel Xeon).", "rev-vdW-DF2 search for a saddle and its ends in our DFT code, with the learned potential PET-MAD choosing the steps, 2 runs (102 atoms): 439 to 940 s each on 16 vCPUs (AMD EPYC).", "rev-vdW-DF2 relaxation of a slab in our DFT code (90 atoms): 52 s on 16 vCPUs (Intel Xeon).", "rev-vdW-DF2 single point on a slab in our DFT code, with a search for lower electronic states, 3 runs (90 to 102 atoms): 31 to 596 s each on 16 vCPUs (AMD EPYC, Intel Xeon).", "r²SCAN+rVV10 single point on a slab in our DFT code, with a search for lower electronic states, 2 runs (90 to 102 atoms): 119 to 252 s each on 16 vCPUs (AMD EPYC, Intel Xeon).", "optB88-vdW single point on a slab in our DFT code, with a search for lower electronic states, 2 runs (90 to 102 atoms): 33 to 109 s each on 16 vCPUs (AMD EPYC, Intel Xeon).", "RPBE single point on a slab in our DFT code, with a search for lower electronic states, 2 runs (90 to 102 atoms): 44 s each on 16 vCPUs (AMD EPYC).", "searches for saddles and their ends with a learned potential, and not DFT (102 atoms): 31 s on one shared H100.", "rev-vdW-DF2 force constants of an adsorbate by finite differences in our DFT code, 2 runs (102 atoms): 810 to 1,590 s each on 16 vCPUs (AMD EPYC, Intel Xeon)."]}